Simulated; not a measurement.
{"material": "amorphous SiO₂/largely crystalline HfO₂ with an oxide layer of 50% Ca and 50% Nb, at 3.6×10¹⁴ cations/cm²", "family": "thinner and thicker dipole layers between amorphous silica and largely crystalline hafnia", "design": {"dopant": "Ca", "codopant": "Nb", "share": 50, "cations": 4}, "added_cations_1e14_per_cm2": {"Ca": 1.81, "Nb": 1.81}, "method": "Learned potentials made this structure. NEP89 quenched the two films, and PET-MAD relaxed them, and then, with every mass set to 25 u, melted the middle of the stack at 5000 K, held it at 3200 K for 4.5 ps, cooled it to 1400 K in 9 ps and then to 100 K, and relaxed it. r²SCAN at 500 eV (PAW, Γ point, dipole correction) then relaxed it for up to 12 steps, towards 0.12 eV/Å. Atoms tagged 0 stayed where the potentials put them, and those tagged 2 moved as one body. The undoped stacks' and crystalline oxides' values were calculated beforehand in the DFT code, with the same PAW files. A threshold shift is the vacuum step of a blank, which is the same stack with a layer of HfO₂, less this stack's. The blank's layer has as many cations as this one. What HSE06 adds to the blank is taken from a blank with eight. No cell was tested for whether bonds still join the silica to the hafnia.", "check_against_measurements": "At this dose the method failed its check. With La, Al and Y, mean shifts from the blank were 0.165 V off, where predicting no shift gives 0.166, though the three came out in the measured order. From the stack with no layer, which wasn't the check's zero, they were 0.05 V off. The measured values were interpolated or scaled from other doses, and the other elements and quantities are unchecked at this one. No measured shift was compared for Ca. No measured shift was compared for Nb.", "limits": "There is no silicon channel, gate metal or fixed charge, and the layer was put at the interface by hand. The potentials have no explicit long-range electrostatics. PET-MAD's energies favour large dipoles more than r²SCAN's do, so it probably exaggerates differences between layers. The slab's free faces can set its gap. The melt's height is fixed by an assumed volume for each oxide, which the added thickness mostly repeats.", "note": "This is one small glass. Its step scatters from glass to glass by 0.6 to 1.2 V, depending on the layer, so only the mean of many is a prediction. A state's shares are as the DFT code divides it among the atoms, and another division would give other shares.", "zero_of_the_shifts": "The blank only adds HfO₂ to HfO₂, which should shift nothing, yet its vacuum step lies 0.21 ± 0.05 V from that of the stack with no layer, for an unknown cause. So the zero of these shifts is unsure by about that much, and those from the blank were mostly more negative than the measured ones.", "threshold_shift_of_all_cells_V": {"mean": -0.224, "standard_error": 0.067, "cells": 128, "mean_from_the_stack_with_no_layer": -0.011}, "r2SCAN": {"vacuum_step_hafnia_less_silica_eV": -0.958, "slab_gap_eV": 3.881, "highest_filled_state_shares": {"O": 0.96, "Si": 0.01, "Hf": 0.03, "Nb": 0.0, "Ca": 0.0}, "lowest_empty_state_shares": {"O": 0.33, "Si": 0.02, "Hf": 0.03, "Nb": 0.63, "Ca": 0.0}, "threshold_shift_V": -0.414, "largest_force_left_eV_per_angstrom": 0.093, "dopants": {"Ca": {"effective_coordination_number": 5.47, "oxygen_bond_angstrom": 2.387, "share_of_its_oxygens_on_Si": 0.0, "share_of_its_oxygens_on_Hf": 0.92}, "Nb": {"effective_coordination_number": 4.1, "oxygen_bond_angstrom": 1.893, "share_of_its_oxygens_on_Si": 0.27, "share_of_its_oxygens_on_Hf": 0.73}}, "Si_O_Si_bridges": 45, "oxygens_on_one_Si": 6, "O_O_bonds": 0}, "structure_from_the_learned_potentials": {"cell_angstrom": [10.5, 10.5, 28.0], "elements": "O O O O O O O O O Si O O Si Si O Si Si Si O O O O O O O Si O O O O O Si O O O O O O O O O O Si Si Si O Si O O O Si O O O Si Si O O Si Si Si O Si O Si Si O O Si O Si Si O Hf O O O O O O O Hf Hf O O O Hf Hf O Hf O O O Hf Hf O Hf O O O Hf O O O O O O Hf O O O O Hf O O Hf O Hf Hf O O O O Hf O Hf O O O O O Hf O Hf Hf O Hf Hf O Hf O Hf O O O O O O Nb Nb O O Ca Ca O", "tags": "10010001001010111010110111011000110111100011001000000010111011111011000022212112122111212112221111111212121121222111112212211211122222122122212211111111111", "positions_angstrom": [[2.32, 2.432, 10.413], [7.977, 2.748, 6.929], [0.426, 9.484, 7.512], [10.385, 10.267, 12.631], [2.584, 2.646, 5.802], [4.185, 0.449, 6.263], [9.515, 9.741, 5.325], [1.467, 5.637, 9.84], [2.039, 4.202, 7.828], [7.746, 1.691, 8.125], [1.594, 9.405, 14.793], [6.371, 1.012, 7.668], [3.184, 1.824, 9.182], [0.568, 9.525, 5.885], [9.679, 6.737, 14.616], [5.08, 4.363, 9.311], [1.567, 5.663, 11.451], [9.56, 9.828, 8.299], [6.152, 10.231, 10.404], [1.297, 8.131, 5.388], [8.638, 6.277, 10.092], [3.845, 0.491, 9.772], [8.597, 4.931, 5.688], [9.03, 8.221, 12.027], [7.463, 2.032, 9.69], [2.332, 2.796, 12.003], [0.085, 3.268, 6.3], [7.935, 5.823, 12.464], [5.146, 4.313, 10.922], [8.351, 9.051, 7.544], [9.152, 0.88, 8.129], [5.559, 10.349, 6.921], [3.819, 2.886, 12.646], [0.12, 6.317, 11.955], [2.138, 6.81, 7.564], [1.536, 1.723, 12.9], [9.743, 9.539, 9.899], [6.153, 2.018, 11.91], [1.56, 4.204, 12.123], [9.245, 4.48, 8.272], [2.243, 1.184, 7.954], [7.773, 6.522, 7.639], [9.037, 6.602, 11.613], [3.232, 8.003, 11.893], [9.147, 3.828, 6.763], [1.614, 5.299, 5.505], [5.306, 3.367, 12.217], [8.038, 7.598, 5.302], [1.598, 0.23, 5.552], [6.657, 4.666, 8.899], [1.607, 3.85, 6.31], [4.051, 5.562, 8.822], [10.165, 6.702, 6.668], [6.602, 9.758, 5.781], [6.941, 1.054, 10.893], [1.216, 6.734, 6.228], [1.732, 8.562, 12.045], [6.019, 4.226, 13.386], [4.792, 9.693, 9.708], [2.69, 1.112, 6.385], [7.244, 5.223, 13.809], [2.98, 6.376, 11.738], [9.339, 9.752, 11.458], [4.086, 8.515, 10.561], [0.138, 1.187, 13.472], [8.066, 5.465, 8.819], [4.382, 2.933, 8.817], [8.191, 0.34, 11.61], [8.619, 6.443, 6.266], [5.19, 9.317, 8.153], [2.451, 5.576, 8.576], [8.099, 9.102, 5.932], [5.604, 3.963, 20.88], [4.135, 7.463, 22.268], [2.839, 2.216, 22.643], [4.285, 9.261, 18.45], [5.281, 9.213, 22.693], [1.458, 2.186, 19.05], [6.807, 6.344, 14.849], [8.134, 3.964, 20.69], [6.789, 4.152, 16.984], [6.721, 5.713, 21.171], [1.47, 2.216, 21.168], [1.861, 0.48, 17.001], [6.919, 5.696, 19.041], [9.5, 8.055, 17.228], [1.471, 9.215, 21.166], [2.957, 7.533, 18.543], [0.032, 2.213, 22.694], [3.074, 0.381, 18.626], [9.647, 9.234, 14.994], [2.84, 9.218, 22.64], [2.838, 5.719, 22.642], [4.134, 0.463, 22.27], [0.622, 2.073, 17.233], [7.259, 2.239, 19.067], [2.979, 4.082, 18.383], [7.355, 9.142, 19.095], [4.236, 9.914, 15.753], [9.215, 2.889, 16.965], [3.176, 8.148, 15.019], [2.884, 7.465, 20.683], [4.167, 4.353, 16.739], [5.279, 5.712, 22.693], [4.252, 5.858, 18.755], [8.089, 5.716, 22.647], [3.959, 2.164, 18.329], [7.986, 0.442, 18.564], [0.354, 3.966, 20.881], [9.774, 0.349, 17.695], [0.355, 7.465, 20.88], [0.033, 9.215, 22.693], [9.385, 7.464, 22.273], [1.81, 6.844, 14.388], [6.931, 7.441, 17.172], [8.098, 4.035, 18.431], [1.721, 9.221, 19.096], [0.44, 8.11, 13.641], [4.133, 3.962, 22.271], [8.135, 0.465, 20.689], [1.506, 3.818, 16.942], [8.091, 2.217, 22.648], [8.136, 7.464, 20.689], [8.251, 7.796, 15.499], [6.796, 9.168, 15.258], [6.722, 2.215, 21.173], [1.754, 5.796, 18.935], [9.35, 2.138, 13.211], [4.083, 8.236, 13.25], [2.884, 0.465, 20.684], [5.606, 0.465, 20.881], [9.387, 0.463, 22.272], [0.356, 0.465, 20.877], [1.47, 5.716, 21.167], [5.528, 5.749, 17.23], [5.281, 2.214, 22.698], [6.722, 9.214, 21.17], [0.465, 9.455, 16.562], [5.608, 7.464, 20.88], [9.384, 3.964, 22.275], [8.09, 9.217, 22.646], [8.308, 7.254, 18.647], [2.882, 3.965, 20.687], [0.032, 5.715, 22.696], [0.056, 1.38, 15.142], [1.788, 7.861, 16.887], [4.4, 7.403, 16.55], [6.375, 0.39, 17.349], [8.684, 2.542, 15.005], [5.627, 9.261, 16.695], [8.39, 4.301, 14.525], [7.121, 1.781, 15.104], [5.372, 2.393, 16.539], [0.546, 5.905, 16.504], [9.368, 5.566, 18.168]]}, "structure_after_r2SCAN": {"cell_angstrom": [10.5, 10.5, 28.0], "elements": "O O O O O O O O O Si O O Si Si O Si Si Si O O O O O O O Si O O O O O Si O O O O O O O O O O Si Si Si O Si O O O Si O O O Si Si O O Si Si Si O Si O Si Si O O Si O Si Si O Hf O O O O O O O Hf Hf O O O Hf Hf O Hf O O O Hf Hf O Hf O O O Hf O O O O O O Hf O O O O Hf O O Hf O Hf Hf O O O O Hf O Hf O O O O O Hf O Hf Hf O Hf Hf O Hf O Hf O O O O O O Nb Nb O O Ca Ca O", "tags": "10010001001010111010110111011000110111100011001000000010111011111011000022212112122111212112221111111212121121222111112212211211122222122122212211111111111", "positions_angstrom": [[2.397, 2.492, 10.387], [7.977, 2.748, 6.929], [0.426, 9.484, 7.512], [10.472, 10.268, 12.534], [2.584, 2.646, 5.802], [4.185, 0.449, 6.263], [9.515, 9.741, 5.325], [1.463, 5.616, 9.834], [2.039, 4.202, 7.828], [7.746, 1.691, 8.125], [1.709, 9.469, 14.632], [6.371, 1.012, 7.668], [3.217, 1.834, 9.158], [0.568, 9.525, 5.885], [9.755, 6.767, 14.498], [5.084, 4.362, 9.297], [1.572, 5.632, 11.442], [9.56, 9.828, 8.299], [6.167, 10.212, 10.409], [1.297, 8.131, 5.388], [8.644, 6.279, 10.087], [3.874, 0.504, 9.761], [8.597, 4.931, 5.688], [9.083, 8.23, 11.997], [7.463, 2.022, 9.691], [2.407, 2.808, 11.983], [0.085, 3.268, 6.3], [7.885, 5.926, 12.454], [5.168, 4.299, 10.906], [8.351, 9.051, 7.544], [9.152, 0.88, 8.129], [5.559, 10.349, 6.921], [3.868, 2.943, 12.668], [0.12, 6.275, 11.933], [2.138, 6.81, 7.564], [1.698, 1.641, 12.82], [9.751, 9.528, 9.882], [6.16, 2.0, 11.907], [1.569, 4.177, 12.132], [9.245, 4.48, 8.272], [2.243, 1.184, 7.954], [7.773, 6.522, 7.639], [9.048, 6.613, 11.604], [3.26, 7.954, 11.794], [9.147, 3.828, 6.763], [1.614, 5.299, 5.505], [5.354, 3.374, 12.207], [8.038, 7.598, 5.302], [1.598, 0.23, 5.552], [6.657, 4.666, 8.899], [1.607, 3.85, 6.31], [4.051, 5.562, 8.822], [10.165, 6.702, 6.668], [6.602, 9.758, 5.781], [6.953, 1.038, 10.895], [1.216, 6.734, 6.228], [1.753, 8.506, 11.906], [6.09, 4.212, 13.379], [4.805, 9.695, 9.697], [2.69, 1.112, 6.385], [7.31, 5.217, 13.795], [3.003, 6.324, 11.708], [9.364, 9.761, 11.435], [4.096, 8.475, 10.471], [0.287, 1.16, 13.39], [8.066, 5.465, 8.819], [4.41, 2.935, 8.768], [8.21, 0.334, 11.616], [8.619, 6.443, 6.266], [5.19, 9.317, 8.153], [2.451, 5.576, 8.576], [8.099, 9.102, 5.932], [5.903, 4.045, 20.738], [4.434, 7.546, 22.125], [3.138, 2.299, 22.5], [4.526, 9.345, 18.274], [5.58, 9.295, 22.551], [1.716, 2.262, 18.906], [6.888, 6.273, 14.92], [8.433, 4.047, 20.548], [7.009, 4.182, 16.85], [7.02, 5.795, 21.029], [1.769, 2.298, 21.025], [2.074, 0.548, 16.86], [7.17, 5.77, 18.889], [9.685, 8.169, 17.103], [1.77, 9.297, 21.023], [3.199, 7.601, 18.388], [0.331, 2.295, 22.552], [3.304, 0.455, 18.476], [9.757, 9.289, 14.875], [3.139, 9.3, 22.498], [3.137, 5.802, 22.499], [4.433, 0.545, 22.128], [0.868, 2.156, 17.11], [7.504, 2.313, 18.922], [3.247, 4.17, 18.211], [7.602, 9.227, 18.979], [4.372, 10.0, 15.592], [9.471, 2.988, 16.828], [3.288, 8.227, 14.914], [3.183, 7.547, 20.541], [4.402, 4.423, 16.548], [5.578, 5.795, 22.551], [4.513, 5.941, 18.554], [8.388, 5.798, 22.504], [4.2, 2.237, 18.154], [8.201, 0.515, 18.42], [0.653, 4.048, 20.739], [9.994, 0.449, 17.584], [0.654, 7.548, 20.738], [0.332, 9.297, 22.551], [9.684, 7.547, 22.131], [1.903, 6.894, 14.32], [7.099, 7.585, 17.076], [8.329, 4.116, 18.282], [1.99, 9.305, 18.96], [0.536, 8.134, 13.541], [4.432, 4.045, 22.129], [8.434, 0.547, 20.546], [1.76, 3.887, 16.79], [8.39, 2.299, 22.506], [8.435, 7.546, 20.546], [8.4, 7.868, 15.402], [6.89, 9.132, 15.017], [7.021, 2.297, 21.031], [2.013, 5.878, 18.779], [9.558, 2.173, 13.105], [4.127, 8.252, 13.122], [3.183, 0.548, 20.542], [5.905, 0.547, 20.739], [9.686, 0.546, 22.129], [0.655, 0.547, 20.735], [1.768, 5.799, 21.025], [5.781, 5.815, 17.0], [5.58, 2.296, 22.555], [7.021, 9.297, 21.028], [0.631, 9.556, 16.429], [5.907, 7.546, 20.738], [9.683, 4.046, 22.132], [8.389, 9.3, 22.504], [8.51, 7.342, 18.514], [3.181, 4.047, 20.544], [0.33, 5.797, 22.553], [0.218, 1.359, 15.052], [1.976, 7.972, 16.76], [4.57, 7.48, 16.382], [6.616, 0.416, 17.162], [8.897, 2.589, 14.899], [5.783, 9.332, 16.502], [8.542, 4.326, 14.371], [7.359, 1.791, 14.98], [5.582, 2.452, 16.35], [0.754, 5.961, 16.348], [9.571, 5.663, 17.965]]}, "run_times": ["melt and quench of 2 cells with the learned potential PET-MAD, 64 runs (155 atoms): 2,238 to 5,243 s each on 4 vCPUs (AMD EPYC, Intel Xeon).", "r²SCAN relaxation, 128 runs (155 atoms): 98 to 640 s each on 16 vCPUs (AMD EPYC, Intel Xeon).", "HSE06 single point, 4 runs (155 atoms): 400 to 647 s each on 16 vCPUs (AMD EPYC)."]}